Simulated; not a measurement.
{"formula": "Rb2AcBiSe4", "space_group": "P2/m", "property": "refractive index and optical absorption", "method": {"name": "r²SCAN with spin–orbit coupling, by independent particles, with the shift that would give HSE06's gap without the coupling, and without excitons, local fields or phonons", "program": "dft", "known_error": "In our tests it missed 15 measured gaps of compounds of Tl, Pb or Bi by 0.4 eV on average, mostly too low, and eight refractive indices were 4% too high."}, "notes": ["Each transition is smeared by 0.1 eV, which limits how well an onset is placed.", "The remaining notes are on the crystal's structure and ground state.", "Without spin–orbit coupling, the gap in r²SCAN+rVV10 of a compound of Pb, Bi or Po can be far wider than the real one, as it is in PbTe and Bi₂Te₃.", "With spin–orbit coupling a gap in r²SCAN+rVV10 is usually too narrow, so it needn't be nearer the real one than the gap without."], "caution": "Some of these results are doubtful; see the notes after them.", "values": {"refractive_index_at_long_wavelengths": 2.59, "electronic_permittivity": 6.71, "refractive_index_at_589_nm": 3.16, "refractive_index_at_589_nm_by_polarisation": {"nearly perpendicular to the ab plane": 2.82, "at 7° from a": 3.16, "along b": 3.46}, "birefringence_at_long_wavelengths": 0.258, "birefringence_at_589_nm": 0.642, "abbe_number": null, "onset_of_direct_absorption_at_1_per_μm_eV": 2.1, "onset_above_band_gap_eV": 0.21, "onset_of_direct_absorption_at_10_per_μm_eV": 2.42, "direct_absorption_at_589_nm_per_μm": 1.0, "efficiency_of_an_ideal_solar_cell_0.5_μm_thick_by_direct_absorption_percent": 18.2}, "structure": {"cell": {"a": 7.669, "b": 4.441, "c": 8.342, "beta": 107.87}, "sites": [["Rb", "1a", 0, 0, 0], ["Rb", "1e", 0.5, 0.5, 0], ["Bi", "1f", 0, 0.5, 0.5], ["Ac", "1g", 0.5, 0, 0.5], ["Se", "2m", 0.2248, 0, 0.7061], ["Se", "2n", 0.2525, 0.5, 0.2893]], "relaxed_in": "r²SCAN+rVV10", "starting_structure": "a calculated one from the Alexandria database"}, "ground_state": {"method": "r²SCAN+rVV10", "program": "dft", "energy_above_hull_meV_per_atom": 11, "magnetic_order": "none"}, "notes_on_the_results": {"notes": ["Every transition is moved up by 0.30 eV, which without the coupling would make the least direct gap 2.52 eV, as in HSE06. The coupling narrows r²SCAN's least direct gap by 0.46 eV, to 1.75 eV, which the shift makes 2.05 eV. It narrows r²SCAN's band gap by 0.45 eV, and the same change turns the 2.34 eV in HSE06 into 1.89 eV.", "Some polarisation reaches 1 per μm at 2.07 eV, and at 2.18 eV all of them do, a spread of 0.12 eV. The first polarisation lies nearly perpendicular to the bc plane and the last at 4° from c, 87° apart.", "Up to 9 eV, the mean ε₂, smoothed by 0.1 eV, has peaks of 8.1 at 2.8 eV, 9.5 at 4.8 eV and 5.5 at 7.4 eV.", "Light of 589 nm lies above the direct gap, so the index there is the real part of a complex one, which we haven't tested and which can change fast with the wavelength. The mean index rises by 0.6325 from 656 to 486 nm, for an Abbe number of 3.4, which doesn't count, since the crystal absorbs at or near those wavelengths.", "Sunlight (AM1.5G) offers 17.3 mA/cm² above the band gap of 1.89 eV, of which a film 500 nm thick on a mirror, with no reflection at its front, absorbs 12.5 by direct transitions. With only the radiative loss of a perfect absorber with that gap, a film's efficiency would be 18.2%.", "Without the coupling, by the same functional and shift, absorption would reach 1 per μm at 2.66 eV, which is 0.32 eV above its band gap of 2.34 eV; the spread between polarisations would be 0.32 eV; the index at 589 nm would be 2.80; a film's efficiency would be 9.1%."]}, "run_times": {"this_property": ["r²SCAN single point, 2 runs (8 atoms): 7 s (36 k-points) and 16 s (140 k-points) on 4 vCPUs (AMD EPYC).", "r²SCAN single point with band energies, 3 runs (8 atoms, 36 k-points): from 13 s (bands at 36 k-points) to 33 s (bands at 97 k-points) on 4 vCPUs, summing to 60 s.", "HSE06 single point with band energies (8 atoms, 45 k-points, bands at 8 k-points): 33 s on 16 vCPUs (AMD EPYC).", "r²SCAN+SOC single point with band energies (8 atoms, 36 k-points, with a search for the band edges over many further k-points): 6.6 min on 16 vCPUs (Intel Xeon).", "r²SCAN+SOC single point with independent-particle optics (8 atoms, 50 k-points, 1,350-point k-mesh for the optics, 118 empty bands): 25 min on 32 vCPUs (Intel Xeon).", "r²SCAN single point with independent-particle optics (8 atoms, 50 k-points, 1,350-point k-mesh for the optics, 59 empty bands): 2.2 min on 16 vCPUs (AMD EPYC).", "r²SCAN single point with independent-particle optics (8 atoms, 72 k-points, 59 empty bands, k·p interpolation between the k-points): 18 min on 4 vCPUs (Intel Xeon).", "Together these used 17 vCPU-hours."]}}